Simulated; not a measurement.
{"what": "The passage of one O atom through graphene with a four-atom hole (one C and its three neighbours) whose 6 rim atoms each carry one H.", "series": ["Non-metal atoms through graphene with a four-atom hole (one C and its three neighbours) whose 6 rim atoms each carry one H (the atom changes)", "O atoms through openings in graphene (the opening changes)"], "method": "Plane-wave PAW DFT in VASP 6.6.1, with Gaussian smearing of 0.05 eV, and a correction of the energy for the cell's dipole. Structures, and every value that names no other method, are from r²SCAN+rVV10 on a shifted 2×2 k-mesh, at its own lattice constant. Structures, paths and vibrations are on quicker settings (450 eV, coarser grids and softer datasets), and the values under energies are single points at 500 eV. At each minimum and top the next lower total moment was tried too. So was the next higher, if the free guest and the empty sheet have that much, if moments were opposed, or if the gap for turning a spin was under 1.2 eV. Where a low-lying state had two or more unpaired electrons on separate atoms, one start with those opposed was tried as well. The values of HSE06+D3(BJ), rev-vdW-DF2, RPBE+D3(0) are single points at those structures, from r²SCAN+rVV10's lowest spin state and any of another total within 0.4 eV, and not their own minima or saddles. D3 is added by the library dftd3, with no three-body term. Each value under energies includes the change that r²SCAN+rVV10 gave on a shifted 4×4 k-mesh. The periodic cell is neutral, with one guest, and the sheet free-standing, with no substrate or field. Spin is collinear, with no spin–orbit coupling. Energies are static, with no zero-point or thermal terms, except where they say so.", "search": "The learned potential PET-MAD-S 1.6 proposed the structures: it dropped the atom on up to ten spots of each face (or of one, where they're alike) and put it at 16 random places in the sheet, all within 3.1 Å of the defect's middle, and relaxed 3 ways through, of which 1 had its minima relaxed in DFT. The minima and tops given here were then relaxed in r²SCAN+rVV10, with every atom free and the cell fixed, by our own optimiser. A hop's images were roughly relaxed across it, each with a spring to its proposed place, and its saddle was then converged with no spring. A saddle's order was tested only in the guest's own vibrations. The atom was also dropped into the widest channel in r²SCAN+rVV10 itself, and straight over the potential's best landing if that lay within the sheet and no other drop had reached it. The potential disfavours an unbonded atom, so DFT also tried it in the widest straight channel, which promised no lower way. The path is the lowest over all those hops, which may be joined through copies by symmetry. Hops that looked far lower than the highest weren't climbed. No path was tried on which the atom stays behind in place of one of the sheet's, or carries one away, so a lower route may exist.", "lab_check": "This kind missed its only measured barrier: r²SCAN+rVV10 gives 4.2 eV for H through flat graphene, four times the 1.0 eV that one lab infers for it (Sun et al., arXiv:1912.09220), perhaps of another process. H's binding to graphene is within 3% of a value inferred from its lifetime on graphite, and Si's bond in graphene's vacancy within 4% of its imaged length. Six of seven observed sites or moments are right. The exception is H on h-BN, which is seen on B in a thin film, and here rests unbonded. Nothing is checked for the chalcogenides, or for a barrier at a defect.", "known_errors": "The search can miss a lower path or minimum. Two random cases that were searched again, harder and from another seed, gave the same within 1 meV, which is too few to say how often. The cell's size is still untested for atoms. The other functionals are at the main one's lattice constant, so part of their spread is strain. In graphene and h-BN, RPBE gains about 0.8 eV for each Å by which the sheet's bonds lengthen in all, which can be most of a low barrier, and rev-vdW-DF2 a third of that. ", "definitions": "A minimum counts if the guest has pulled none of the sheet's atoms from its place and lies within 3.9 Å of the defect's axis, or else only where no other was found. A landing is the lowest such one that an atom dropped from that side relaxed into, which can lie within the sheet, or any lower one on the paths at over 0.5 Å from the middle on that side, if the way from there has the same top. A barrier is the path's top over that landing, so it leaves out the energy to get away again afterwards. The binding energy is the free atom's and the empty sheet's, less that of the deepest minimum that counts, which needn't lie on the path. A height is over the sheet's middle plane, as that lies about the atom. ", "empty_sheet": {"cell": "C68H6", "lattice_constant_A": 2.456, "faces_are_alike": true, "widest_straight_channel_radius_to_the_nuclei_A": 1.65, "buckling_A": 1.88, "cell_moment_muB": {"r²SCAN+rVV10": 2.0, "HSE06+D3(BJ)": 2.0, "rev-vdW-DF2": 2.0, "RPBE+D3(0)": 2.0}, "about": "It was relaxed from the lowest form that an earlier search, in our DFT code, had found from starts near the plain cut. One whose atoms have hopped to other sites could be lower.", "largest_move_as_the_opening_relaxed_A": 1.59}, "free_atom_moment_muB": {"r²SCAN+rVV10": 2.0, "HSE06+D3(BJ)": 2.0, "rev-vdW-DF2": 2.0, "RPBE+D3(0)": 2.0}, "outcome": "In r²SCAN+rVV10 the top lies 1.8 eV under the free atom, so the barrier and any rate are only those of moving between two bound sites, and not of getting free.", "energies": {"binding_energy_eV": {"r²SCAN+rVV10": 4.58, "HSE06+D3(BJ)": 4.55, "rev-vdW-DF2": 5.11, "RPBE+D3(0)": 4.67}, "top_over_the_free_atom_eV": {"r²SCAN+rVV10": -1.75, "HSE06+D3(BJ)": -1.45, "rev-vdW-DF2": -2.42, "RPBE+D3(0)": -1.98}, "deepest_minimum_over_half_a_molecule_of_O₂_eV": {"r²SCAN+rVV10": -1.78, "HSE06+D3(BJ)": -1.87, "rev-vdW-DF2": -2.04, "RPBE+D3(0)": -1.79}, "top_over_half_a_molecule_of_O₂_eV": {"r²SCAN+rVV10": 1.06, "HSE06+D3(BJ)": 1.22, "rev-vdW-DF2": 0.64, "RPBE+D3(0)": 0.91}, "deepest_minimum_over_an_adatom_on_the_perfect_sheet_eV": {"r²SCAN+rVV10": -2.79, "HSE06+D3(BJ)": -2.95, "rev-vdW-DF2": -2.93, "RPBE+D3(0)": -2.85}, "top_over_an_adatom_on_the_perfect_sheet_eV": {"r²SCAN+rVV10": 0.04, "HSE06+D3(BJ)": 0.15, "rev-vdW-DF2": -0.25, "RPBE+D3(0)": -0.16}}, "the_guest's_vibrations_per_cm": {"about": "Harmonic, and negative where imaginary. The sheet is held still, so the top's lowest, which is taken as the one along the path, can be real. Those under about 100, or 200 for H, are within the noise.", "at_the_landing_from_above": [408, 710, 774], "at_the_top": [241, 311, 641]}, "what_zero_point_energy_would_add_to_the_barrier_eV": -0.06, "landing_from_above": {"height_A": 0.21, "nearest_neighbours_A": {"C": [1.45, 1.45]}, "moment_in_the_guest's_paw_sphere_muB": 0.0, "guest_bader_charge_e": -1.06, "largest_move_of_a_sheet_atom_A": 2.22, "cell_moment_muB": 0}, "top_of_the_path": {"height_A": 0.88, "nearest_neighbours_A": {"C": [1.5]}, "moment_in_the_guest's_paw_sphere_muB": 0.0, "guest_bader_charge_e": -0.81, "largest_move_of_a_sheet_atom_A": 0.36, "cell_moment_muB": 0, "energy_of_deforming_the_sheet_alone_eV": 2.18}, "held_in_the_widest_channel": {"about": "In r²SCAN+rVV10 on the quicker settings, with the atom held at the height at which that is narrowest, and all else roughly relaxed on a spring. It needn't be a minimum or a saddle.", "over_the_free_atom_eV": -0.52}, "path": {"about": "From above to below, in r²SCAN+rVV10 on the quicker settings and the coarser mesh. Energies count from the landing from above, and the images' include the smearing's entropy. Images are only roughly relaxed, on springs, and can lie a few per cent over a saddle. Of two humps in a hop that mirror each other only one was climbed.", "steps": [{"minimum_eV": 0.0, "height_A": 0.21, "nearest_neighbours_A": {"C": [1.45, 1.45]}}, {"hop": "climbed", "top_eV": 2.88, "images_height_A": [0.21, 0.57, 0.88, 1.03, 0.88, 1.05, 0.58, 0.44, -0.01], "images_eV": [0.0, 0.34, 1.76, 2.25, 2.88, 2.23, 2.1, 1.08, 0.98], "images_cell_moment_muB": [0.0, 0.0, 0.0, 2.0, 0.0, 0.0, 0.0, 0.0, 0.0]}, {"minimum_eV": 0.98, "height_A": -0.01, "nearest_neighbours_A": {"C": [1.48, 1.48]}}, {"hop": "a copy of another by symmetry", "top_eV": 2.88, "images_height_A": [0.01, -0.44, -0.58, -1.05, -0.88, -1.03, -0.88, -0.57, -0.21], "images_eV": [0.98, 1.08, 2.1, 2.23, 2.88, 2.25, 1.76, 0.34, 0.0], "images_cell_moment_muB": [0.0, 0.0, 0.0, 0.0, 0.0, 2.0, 0.0, 0.0, 0.0]}, {"minimum_eV": 0.0, "height_A": -0.21, "nearest_neighbours_A": {"C": [1.45, 1.45]}}], "crosses_this_far_from_the_axis_A": 1.4}, "structures": {"about": "Cartesian positions in Å, from r²SCAN+rVV10, of the guest and then of 24 of the sheet's atoms about its way.", "cell": [[14.737, 0.0, 0.0], [-7.368, 12.762, 0.0], [0.0, 0.0, 14.0]], "empty": ["C -1.37 2.21 0.94", "C 2.46 -4.27 -0.31", "C 1.23 -2.29 -0.94", "C 2.45 -2.87 -0.55", "C 2.52 0.05 -0.02", "C 3.68 -0.70 -0.20", "C 1.30 2.15 0.02", "C 2.51 1.45 0.00", "C 3.68 -2.13 -0.36", "C -3.67 -0.69 0.26", "C -2.44 -4.26 -0.13", "C -3.65 -2.11 0.00", "C -2.43 -2.83 -0.26", "C -2.55 0.05 0.68", "C -2.54 1.46 0.69", "C 0.00 -4.30 -0.34", "C -1.23 -2.23 -0.68", "C -0.01 -2.93 -0.69", "H -1.23 -1.19 -0.97", "H -1.64 -0.48 0.97", "H -0.53 1.70 1.39", "H 0.41 1.59 -0.17", "H 1.58 -0.44 0.17", "H 1.21 -1.31 -1.39"], "landing_from_above": ["O 1.30 -0.75 -0.25", "C -1.37 2.21 0.92", "C 2.47 -4.24 -0.25", "C 1.25 -2.10 -0.77", "C 2.50 -2.86 -0.41", "C 2.44 -0.04 -0.77", "C 3.73 -0.74 -0.41", "C 1.26 2.13 -0.27", "C 2.43 1.43 -0.37", "C 3.71 -2.14 -0.30", "C -3.70 -0.67 0.51", "C -2.45 -4.24 0.02", "C -3.66 -2.11 0.28", "C -2.44 -2.81 0.04", "C -2.60 0.08 0.92", "C -2.57 1.48 0.81", "C 0.00 -4.24 -0.23", "C -1.21 -2.16 -0.27", "C -0.02 -2.82 -0.38", "H -1.21 -1.10 -0.47", "H -1.70 -0.41 1.28", "H -0.49 1.68 1.28", "H 0.34 1.60 -0.47", "H 2.36 -0.08 -1.88", "H 1.24 -2.00 -1.88"], "top_of_the_path": ["O 0.20 -1.57 0.41", "C -1.38 2.22 0.93", "C 2.44 -4.25 -0.30", "C 1.10 -2.15 -0.64", "C 2.42 -2.83 -0.29", "C 2.52 0.06 0.14", "C 3.68 -0.68 -0.02", "C 1.31 2.16 0.06", "C 2.51 1.46 0.06", "C 3.63 -2.13 -0.10", "C -3.65 -0.68 0.30", "C -2.44 -4.26 -0.19", "C -3.62 -2.12 0.09", "C -2.41 -2.83 -0.16", "C -2.54 0.05 0.70", "C -2.54 1.47 0.68", "C -0.01 -4.35 -0.65", "C -1.16 -2.19 -0.61", "C -0.03 -3.03 -0.95", "H -1.29 -1.25 -1.14", "H -1.63 -0.45 1.00", "H -0.55 1.70 1.39", "H 0.42 1.57 -0.11", "H 1.58 -0.39 0.42", "H 1.30 -1.36 -1.38"]}, "run_times": ["r²SCAN+rVV10 relaxations of the perfect sheet's unit in VASP, at eight lattice constants (2 atoms): 292 s on 8 vCPUs (AMD EPYC).", "r²SCAN+rVV10 relaxation in VASP, with any trials of other spin states, 6 runs (74 to 75 atoms): 2,057 to 26,418 s each on 16 vCPUs (AMD EPYC, Intel Xeon).", "a search for resting places and paths, by the learned potential PET-MAD-S 1.6 (75 atoms): 1,271 s on 8 vCPUs (Intel Xeon).", "r²SCAN+rVV10 relaxation of one image across its path, in VASP, 9 runs (75 atoms): 1,167 to 9,247 s each on 16 vCPUs (AMD EPYC, Intel Xeon).", "r²SCAN+rVV10 search for a saddle in VASP, with the guest's vibrations and any trials of other spin states there (75 atoms): 6,590 s on 16 vCPUs (AMD EPYC).", "single points in VASP, with any trials of other spin states, by r²SCAN+rVV10, rev-vdW-DF2, RPBE+D3(0), 3 runs (74 to 75 atoms): 4,115 to 7,992 s each on 16 vCPUs (Intel Xeon).", "single points in VASP, with any trials of other spin states, by r²SCAN+rVV10, HSE06+D3(BJ), 3 runs (74 to 75 atoms): 2,159 to 9,113 s each on 32 vCPUs (AMD EPYC).", "single points in VASP, with any trials of other spin states, by r²SCAN+rVV10 (74 atoms): 2,956 s on 16 vCPUs (Intel Xeon).", "the guest's vibrations by finite differences, in r²SCAN+rVV10, in VASP (75 atoms): 1,122 s on 16 vCPUs (AMD EPYC).", "single points in VASP, with any trials of other spin states, by r²SCAN+rVV10, rev-vdW-DF2, RPBE+D3(0), 2 runs (1 to 2 atoms): 398 to 596 s each on 8 vCPUs (AMD EPYC).", "single points in VASP, with any trials of other spin states, by r²SCAN+rVV10, HSE06+D3(BJ), 2 runs (1 to 2 atoms): 380 to 462 s each on 8 vCPUs (AMD EPYC).", "single points in VASP, with any trials of other spin states, by r²SCAN+rVV10 (1 atoms): 135 s on 8 vCPUs (AMD EPYC).", "r²SCAN+rVV10 relaxation in VASP, with any trials of other spin states (2 atoms): 500 s on 8 vCPUs (AMD EPYC)."]}